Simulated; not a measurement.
{"formula": "CeO2", "space_group": "Fm-3m", "property": "Seebeck coefficient against doping and temperature", "of": {"carriers": "holes"}, "method": {"name": "Boltzmann equation at a constant relaxation time, on HSE06's bands with spin–orbit coupling, as our own script fitted them to its levels and r²SCAN's", "program": "The DFT code and BoltzTraP2 26.3.1", "known_error": "In our only tests with gaps over 1 eV in r²SCAN, on three oxides and TiCoSb, whose gaps reach 2.2 eV, it fell short of all 14 measured coefficients, typically by a third."}, "notes": ["BoltzTraP2 interpolated the bands from 174 k-points that symmetry leaves distinct, and misses further points near the edges by about 1 meV.", "Each mass is that of one parabolic band with as many holes and the same conductivity or Seebeck coefficient.", "While one sign of carrier conducts, the coefficient depends on how the relaxation time changes with energy, and not on its length. The second set of values has scattering in proportion to the density of states, which in doped crystals missed measurements by more, nearly always falling short, and sometimes had the wrong sign.", "Doping only moves the Fermi level in the static crystal's bands, which is crude at 10²¹ per cm³. Phonon drag and polarons are left out, and whether the crystal can be so doped or so heated isn't calculated.", "The remaining notes are on the crystal's structure and ground state.", "The gap in r²SCAN is typically 20 to 30% too narrow, by our tests."], "caution": "Some of these results are doubtful; see the notes after them.", "structure": {"cell": {"a": 5.438}, "sites": [["Ce", "4a", 0, 0, 0], ["O", "8c", 0.25, 0.25, 0.25]], "relaxed_in": "r²SCAN", "starting_structure": "a measured one from the Crystallography Open Database"}, "values": {"net_doping_per_cm3": [1e+18, 1e+19, 1e+20, 1e+21], "seebeck_coefficient_microvolt_per_K": {"300 K": [753, 555, 358, 172], "600 K": [846, 648, 450, 256], "900 K": [894, 696, 498, 301]}, "seebeck_coefficient_with_scattering_by_density_of_states_microvolt_per_K": {"300 K": [698, 500, 304, 125], "600 K": [786, 588, 390, 199], "900 K": [842, 643, 445, 251]}, "conductivity_over_relaxation_time_1e18_per_ohm_m_s": {"300 K": [0.02, 0.2, 2.0, 20], "600 K": [0.019, 0.19, 1.9, 18], "900 K": [0.016, 0.16, 1.6, 16]}, "fermi_level_below_the_valence_band_top_eV": {"300 K": [-0.16, -0.1, -0.04, 0.03], "600 K": [-0.38, -0.26, -0.14, -0.01], "900 K": [-0.62, -0.45, -0.27, -0.08]}, "conductivity_mass_in_electron_masses": {"300 K": [1.4, 1.4, 1.4, 1.4], "600 K": [1.5, 1.5, 1.5, 1.5], "900 K": [1.7, 1.7, 1.7, 1.7]}, "seebeck_mass_in_electron_masses": {"300 K": [7.5, 7.5, 7.5, 7.5], "600 K": [7.7, 7.7, 7.7, 7.7], "900 K": [7.4, 7.4, 7.4, 7.4]}, "highest_power_factor_over_relaxation_time_1e10_W_per_m_K2_s": {"300 K": 60, "600 K": 120, "900 K": 150}, "doping_at_that_power_factor_per_cm3": {"300 K": 1e+21, "600 K": 1e+21, "900 K": 1e+21}, "seebeck_coefficient_at_that_power_factor_microvolt_per_K": {"300 K": 172, "600 K": 256, "900 K": 301}, "gap_of_these_bands_eV": 3.47}, "ground_state": {"method": "r²SCAN", "program": "dft", "energy_above_hull_meV_per_atom": 0, "magnetic_order": "none"}, "notes_on_the_results": {"notes": ["The bands are r²SCAN's, corrected by a fit to HSE06's own levels at 58 k-points. Near the edges the fit misses a point that is left out of it by about 4 meV, on average.", "The bands have a gap of 3.47 eV, against a gap of 2.13 eV in r²SCAN with spin–orbit coupling. HSE06 places f bands only roughly, so these results would be unreliable if the narrow f bands of Ce lay near a band edge, which this calculation doesn't tell.", "Within 0.3 eV of their top, the valence bands have maxima at a point near k = (0.52, 0.52, 0) (12 valleys). Here k is in the reciprocal axes of the conventional cell. Valleys with a barrier of under 15 meV between them count as one.", "The highest power factor is sought among the dopings of 10¹⁷ to 10²¹ per cm³ that give the coefficient the carriers' own sign, and leave the Fermi level within 0.5 eV of the gap. At 300, 600 and 900 K it is still rising at one of those limits."]}, "run_times": {"this_property": ["r²SCAN+SOC single point with band energies, 4 runs (3 atoms, 6×6×6 k-mesh): from 5 s (bands at 10 k-points) to 27 s (bands at 167 k-points) on 4 vCPUs (AMD EPYC), summing to 53 s.", "Gaussian-process model of a hybrid's correction to the bands, 3 runs: 2 s each on 4 vCPUs (AMD EPYC), summing to 6 s.", "HSE06+SOC single point with band energies, 2 runs (3 atoms, 5×5×5 k-mesh, light settings): 79 s (bands at 20 k-points) and 2.9 min (bands at 28 k-points) on 16 vCPUs.", "BoltzTraP2, band interpolation and Boltzmann transport (3 atoms, 11 bands, 174 irreducible k-points): 16 s on 4 vCPUs (AMD EPYC).", "BoltzTraP2, band interpolation and search for valleys (3 atoms, 11 bands, 174 irreducible k-points): 4 s on 4 vCPUs (AMD EPYC).", "Together these used 72 vCPU-minutes."]}}